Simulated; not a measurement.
{"formula": "NdI2Br", "space_group": "C2/m", "property": "effective masses", "method": {"name": "r²SCAN+rVV10 without spin–orbit coupling or phonons, as the bare bands' conductivity masses, averaged over each edge's carriers at 300 K", "program": "Our DFT code and BoltzTraP2 26.3.1", "known_error": "We have no test with 4f electrons in the core, and in our tests against HSE06 with spin–orbit coupling, r²SCAN's mean masses were 8% off for the electrons of 12 semiconductors and 13% off for the holes of nine, which were mostly too light."}, "notes": ["The layers lie in the ab plane.", "A carrier's mass is the harmonic mean over directions.", "The distance to the next band is the least at one k-point, among the states within 0.1 eV of the edge.", "Spin–orbit coupling on its heavy atoms can change the masses markedly.", "Real 4f levels, which are left out, can lie within the gap, and then take the place of a band edge.", "Coordinates of k are in the reciprocal axes of the conventional cell.", "The remaining notes are on the crystal's structure and ground state.", "Nd is calculated as trivalent, with its 4f electrons held in the core, so their moment and levels are left out. Its PAW file is pslibrary's, regenerated with an added f projector that was set by agreement with VASP.", "The gap in r²SCAN+rVV10 is usually too narrow, but the 4f levels that are left out, above all Pr's and Tb's, can really lie inside a wide gap, and make the real one narrower still.", "With spin–orbit coupling a gap in r²SCAN+rVV10 is usually too narrow, so it needn't be nearer the real one than the gap without.", "The ground state's values with spin–orbit coupling are our DFT code's without it, plus the changes that VASP finds in r²SCAN, since our DFT code can't add it with our PAW files that hold 4f electrons in the core."], "caution": "The crystal's structure or ground state is in some doubt; see the notes after the results.", "values": {"electron_mass_mₑ": 1.1, "electron_masses_by_direction_mₑ": {"at 18° from a": 0.86, "along b": 1.3, "at 18° from the normal to the ab plane": 1.5}, "electron_mass_within_layers_mₑ": 1.1, "electron_density_of_states_mass_mₑ": 2.2, "effective_density_of_conduction_states_at_300_K_per_cm3": 7.9e+19, "conduction_bottom_at": "zone-boundary point k = (0.5, 0.5, −0.5)", "distance_to_the_next_conduction_band_eV": 0.06, "hole_mass_mₑ": 1.3, "hole_masses_by_direction_mₑ": {"at 2° from [101]": 0.62, "along b": 2.7, "at 5° from [10−1]": 2.8}, "hole_mass_within_layers_mₑ": 1.6, "hole_density_of_states_mass_mₑ": 1.5, "effective_density_of_valence_states_at_300_K_per_cm3": 4.5e+19, "valence_top_at": "zone-boundary point k = (0, 1, 0)", "distance_to_the_next_valence_band_eV": 0.27}, "structure": {"cell": {"a": 7.735, "b": 12.998, "c": 7.359, "beta": 109.79}, "sites": [["Nd", "4g", 0, 0.1638, 0], ["I", "8j", 0.2481, 0.1669, 0.7433], ["Br", "4i", 0.215, 0, 0.2388]], "relaxed_in": "r²SCAN+rVV10", "starting_structure": "a calculated one, made by putting other elements into a structure from the Materials Project or the Crystallography Open Database and relaxing it with the learned potential PET-OMat"}, "ground_state": {"method": "r²SCAN+rVV10", "program": "our DFT code", "energy_above_hull_meV_per_atom": 66, "magnetic_order_without_4f_moments": "none"}, "notes_on_the_results": {"notes": ["The remaining notes are on the crystal's structure and ground state.", "The ground state's band edges weren't searched for again with spin–orbit coupling, so its gap with that may be too wide."]}, "run_times": {"this_property": ["Our DFT code, r²SCAN+rVV10 single point with band energies, 5 runs (8 atoms, 3×3×3 k-mesh): from 9 s (bands at 55 k-points) to 18 s (bands at 320 k-points) on 16 vCPUs (Intel Xeon), summing to 74 s.", "Our DFT code, r²SCAN+rVV10 single point with band energies (8 atoms, 3×3×3 k-mesh, bands at 16 k-points): 18 s on 4 vCPUs (Intel Xeon).", "BoltzTraP2, band interpolation and Boltzmann transport (8 atoms, 7 bands, 584 irreducible k-points): 23 s on 4 vCPUs (Intel Xeon).", "Together these used 22 vCPU-minutes."]}}